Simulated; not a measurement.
{"formula": "Y2ZnGa3", "space_group": "Fmmm", "property": "optical response and colour of a metal", "method": {"name": "r²SCAN", "program": "dft", "known_error": "In our tests on 21 metals, its reflectance near 633 nm missed the measured one by 4 percentage points in the median, but by 19 to 28 in copper, TiN and AuAl₂, and in an earlier test by 38 in VN."}, "notes": ["The spectrum is that of independent particles, without local fields or spin–orbit coupling. The free electrons' damping isn't calculated, but taken as 0.1 eV. The transitions between bands are smeared by 0.1 eV, and their lifetimes, which would smooth peaks and dips, are left out.", "A reflectance is a flat surface's at normal incidence, and the colour is that of its mirror reflection in daylight. They and ε are means over polarisations. The film is free-standing and has that mean ε, and the sunlight is AM1.5G. The sphere is far smaller than the wavelength, and a value for a range is a mean over photon energy. The dip is the lowest clear local minimum from 390 to 750 nm, and its place is only rough.", "The lowest plasmon is taken as the first energy at which ε₁ rises through zero with an ε₂ under 2, or under 5 if that zero is sharp. The strongest peak of energy loss can lie far higher. Over 8 eV ε₁ often grazes zero, so the plasmon can be many eV wide, and another zero could have counted. Its energy hasn't been tested against measurement."], "structure": {"cell": {"a": 7.553, "b": 8.608, "c": 14.914}, "sites": [["Y", "8f", 0.25, 0.25, 0.25], ["Y", "8g", 0.2508, 0, 0], ["Zn", "8i", 0, 0, 0.1668], ["Ga", "8i", 0, 0, 0.3323], ["Ga", "16m", 0, 0.2487, 0.0838]], "relaxed_in": "r²SCAN", "starting_structure": "a guess, made by putting other elements into a known structure and scaling its cell"}, "values": {"unscreened_plasma_energy_of_free_electrons_eV": 4.23, "least_unscreened_plasma_energy_over_polarisations_eV": 3.95, "polarisation_of_plasmon_and_onset": "along a", "lowest_plasmon_eV": 14.31, "interband_onset_eV": null, "reflectance_percent": {"450 nm": 49, "550 nm": 44, "633 nm": 45, "650 nm": 47}, "permittivity_at_633_nm": {"ε1": 0.2, "ε2": 13}, "dip_in_reflectance": {"wavelength_nm": 580, "reflectance_percent": 43}, "interband_ε2": {"0.5 eV": 43, "0.75 eV": 18, "1 eV": 14, "1.25 eV": 13, "1.5 eV": 19, "2 eV": 13, "3 eV": 14, "5 eV": 9.3}, "colour_CIELAB": {"L*": 72, "a*": 1, "b*": -5, "C*": 5}, "sunlight_absorbed_by_an_opaque_piece_percent": 45, "daylight_through_a_10_nm_film_percent": 31, "width_of_hyperbolic_range_eV": 0.0, "absorption_of_a_small_sphere_in_water_um2_per_um3": {"400 to 700 nm": 15, "700 to 1350 nm": 7.1}, "mean_interband_ε2_from_800_to_2500_nm": 18}, "ground_state": {"method": "r²SCAN", "program": "dft", "energy_above_hull_meV_per_atom": 25, "magnetic_order": "none"}, "notes_on_the_results": {"notes": ["The free electrons' plasma energy is 4.23 eV (4.5 along a, 4.3 along b and 3.9 along c). The plasmon is given for light polarised along a, where the crystal conducts best. That polarisation's ε₁ first rises through zero at 1.88 eV, but with an ε₂ of 7.5 that is too damped to count as a plasmon. The lowest zero that is sharp, or has little loss, is the plasmon at 14.31 eV.", "Up to 8 eV, the mean ε₂ of the transitions between bands has local peaks of 22 at 1.6 eV, 16 at 2.7 eV and 15 at 3.9 eV. For light polarised along a, the ε₂ of the transitions between bands is already over 1 at 0.3 eV, the lowest energy that is looked at, so no onset is given. A clear window, in which it stays under 1 just above the plasmon, is looked for only where the plasmon lies under 5 eV.", "At 633 nm, by axis, ε is 2.2 + 7.9i along a, −0.55 + 16i along b and −1.1 + 16i along c. Depending on the polarisation, it reflects 34% along a, 51% along b and 51% along c, a contrast of 18 points by the unrounded values.", "Between 0.5 and 5 eV, a small sphere of it in water absorbs with its most prominent peak at 1.02 eV, where its cross-section for each volume is 9.2 μm² per μm³ and ε is −2.5 + 8.4i for the polarisation that absorbs most. By 5 eV that cross-section has risen further, to 59. The sphere's plasmon needs ε₁ near −3.5 and a small ε₂.", "From 2.63 eV to 3.95 eV, ε₁ is negative for one polarisation and positive for another, and that is the widest of several such stretches. But to count as hyperbolic it has to be larger in size than ε₂ in both, and no such range is 0.05 eV wide. Within that stretch it comes nearest at 3.56 eV, where ε is −3.4 + 8.9i along a, 4.9 + 14i along b and 4.8 + 14i along c."]}, "run_times": {"this_property": ["r²SCAN single point with independent-particle optics (12 atoms, 256 k-points, 165 bands, k·p interpolation between the k-points): 3.4 min on 4 vCPUs (Intel Xeon)."]}}